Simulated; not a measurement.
{"formula": "Ca2MgWO6", "space_group": "P2_1/c", "property": "point defect", "of": {"defect": "W vacancy"}, "method": {"name": "DD-RSH-CAM supercell at one k-point, with the atoms held where r²SCAN left them after a search in PBEsol, and corrected for its size", "program": "VASP 6.6.1, with our DFT code for the band gap and the permittivities, and pydefect 0.10.1 for the correction", "known_error": "This sort of defect wasn't checked systematically, but donors' levels deeper than 0.1 eV were 0.4 eV from measured ones on average, and anion vacancies' 0.2 eV."}, "notes": ["Charges from +4 to −6 were calculated, in a supercell of 80 atoms whose images lie 10.8 Å apart. There, at one mean-value k-point, away from Γ, VASP relaxed 95 defect structures with PBEsol, and then, with r²SCAN, the best at each charge that the defect held. A relaxation stops, often at its first step in the second functional, once it is predicted to gain under 4 meV more in the first or 8 meV in the second, and that gain is counted. One that runs out of steps may have up to 50 meV left. The size correction (after Kumagai and Oba) uses a static permittivity of 18 to 21 by axis.", "Only the nearest neighbours are listed, so longer bonds may be left out.", "The remaining notes are on the crystal's structure and ground state.", "In a wide-gap oxide of Ti, V, Nb, Ta, Mo or W, the gap in r²SCAN is typically 0 to 15% below the measured edge of absorption, by our tests."], "caution": "Some of these results are doubtful; see the notes after them.", "values": {"host_band_gap_eV": 6.15, "stable_charges": [4, 2, 0, -2, -4, -5, -6], "further_charges_may_be_stable": true, "transition_levels": [{"charges": "+4/+2", "above_valence_band_eV": 1.82, "below_conduction_band_eV": 4.33}, {"charges": "+2/0", "above_valence_band_eV": 3.24, "below_conduction_band_eV": 2.91}, {"charges": "0/-2", "above_valence_band_eV": 3.46, "below_conduction_band_eV": 2.69}, {"charges": "-2/-4", "above_valence_band_eV": null, "below_conduction_band_eV": null}, {"charges": "-4/-5", "above_valence_band_eV": null, "below_conduction_band_eV": null}, {"charges": "-5/-6", "above_valence_band_eV": 4.67, "below_conduction_band_eV": 1.49}]}, "structure": {"cell": {"a": 5.402, "b": 5.556, "c": 9.396, "beta": 124.95}, "sites": [["Ca", "4e", 0.2362, 0.0509, 0.7478], ["Mg", "2a", 0, 0, 0], ["W", "2d", 0.5, 0, 0.5], ["O", "4e", 0.17, 0.1953, 0.4563], ["O", "4e", 0.2589, 0.7162, 0.4509], ["O", "4e", 0.3483, 0.0276, 0.2595]], "relaxed_in": "r²SCAN", "starting_structure": "a measured one from the Crystallography Open Database"}, "ground_state": {"method": "r²SCAN", "program": "our DFT code", "energy_above_hull_meV_per_atom": 0, "magnetic_order": "none"}, "notes_on_the_results": {"notes": ["VASP then ran DD-RSH-CAM on twelve of the defect's structures and on the perfect cell, with the atoms held. Those are the states that were stable in r²SCAN or might become so, and the hybrid hasn't tested any other charge. The valence-band top is the perfect cell's highest level, moved by r²SCAN's step from its k-point to the true top, and the gap of 6.2 eV is DD-RSH-CAM's by our DFT code. These values leave out spin–orbit coupling, which narrows the ground state's gap by 0.08 eV. DD-RSH-CAM's share of exact exchange falls from 100% at short range to 24% at long range, which is the inverse of the crystal's electronic permittivity, and is half way between at 0.3 Å. Where a band edge is made of d levels whose shell isn't full, DD-RSH-CAM's gap can be far too wide: by 1 to 3 eV in the monoxides from MnO to NiO (Liu et al., 2020, J. Phys.: Condens. Matter 32, 015502). In our tests it is 0.7 eV too wide in TiO₂, whose shell is empty, and in LiCoO₂, whose cobalt has no moment, it is 6.5 eV where HSE06 gives 4.2.", "A hybrid can put a charge's structures and spins in another order than r²SCAN does, and tends to favour bonds between anions. So any other one that r²SCAN had relaxed was to be repeated too, if by r²SCAN's differences of energy it would come within 0.2 eV of being stable in DD-RSH-CAM, or within 0.8 eV where it has more such bonds than r²SCAN's choice. None came so near.", "As the Fermi level rises through the gap, the defect's charge goes from +4 to +2, then 0, then −2, then −4, then −5, then −6. (+4/+2) lies 1.82 eV above the valence-band top and 4.33 eV below the conduction-band bottom. It takes more than one electron at once (negative U), and there the charge +3 lies 0.19 eV higher. (+2/0) lies 3.24 eV above the valence-band top and 2.91 eV below the conduction-band bottom. It takes more than one electron at once (negative U), and there the charge +1 lies 0.31 eV higher. (0/−2) lies 3.46 eV above the valence-band top and 2.69 eV below the conduction-band bottom. It takes more than one electron at once (negative U), and there the charge −1 lies 0.18 eV higher. (−5/−6) lies 4.67 eV above the valence-band top and 1.49 eV below the conduction-band bottom.", "At a charge of −6, one Ca atom nearby moves 1.1 Å towards the site, and then has 5 O at 2.14 to 2.43 Å, while 3 other Ca atoms move 0.6 to 0.8 Å towards the site. At a charge of −5, with one unpaired electron and 91% of the atoms' spin on two O, one Ca atom nearby moves 1.1 Å towards the site, and then has 5 O at 2.14 to 2.43 Å, while 2 other Ca atoms move 0.6 to 0.8 Å towards the site. At a charge of −4, one Ca atom nearby moves 1.1 Å towards the site, and then has 5 O at 2.16 to 2.46 Å, while 2 other Ca atoms move 0.6 to 0.9 Å towards the site, and two O have formed a bond of 1.51 Å. At a charge of −2, one O atom nearby moves 1.6 Å, and then has 2 O at 1.45 to 1.47 Å. At a charge of 0, one O atom nearby moves 1.7 Å, and then has 2 O at 1.46 Å, while one other O atom moves 1.3 Å, and 5 atoms have between them formed 3 O–O bonds of 1.46 to 1.51 Å.", "At a charge of +3, DD-RSH-CAM leaves a force of 2.6 eV/Å, net of any in the perfect cell, on an atom of a localised state that misses being stable by 0.19 eV, so that state might gain up to some tenths of an eV by relaxing. With self-interaction taken out, the study in r²SCAN traps a hole 3.82 eV from the valence-band top, at a charge of −5. Methods can differ by half an eV or more on such a carrier, even on one structure.", "At a charge of −4 at least one starting structure didn't settle, or rearranged the whole cell, and is left out. At a charge of −4 or above, the vacancy's holes can bond the anions around it in many ways. So further starting structures brought those anions together, or moved one towards the empty site. The most promising new structures, if any, were also relaxed in r²SCAN, and count where it finds them clearly lower. A still lower one isn't ruled out. At a charge of −6 the correction for the cell's size is 6.4 eV. It takes the charge as a point, and hasn't been tested here at so high a charge, so what rests on that state is less sure than usual.", "The study in r²SCAN has these doubts, which the hybrid hasn't tested. With the Fermi level at the conduction-band bottom, Mg on W's site and a distant vacancy of Mg together may cost less, so there this vacancy may turn into such a pair.", "The charge −5 is stable by only 0.03 eV, which is within this method's error, so it may not be stable at all. In the study in r²SCAN, the last hole at a charge of +4 is bound hardly more deeply, if at all, than one that traps itself in the perfect crystal, which gains 0.85 eV with its self-interaction avoided. So it may belong or pass to the host, and that charge may not be stable.", "Separate calculations, on this crystal or similar ones, suggest that, at a charge of −3, −4, −5 or −6, the vacancy may have a lower structure than this search found, in which an atom of another element has left its own site for the empty one. So the values that this is estimated to change most aren't given, and others may be off by some tenths of an eV. The other values and notes are for the structures that were found, which may persist behind a barrier that wasn't calculated."]}, "run_times": {"this_property": ["Our DFT code, r²SCAN DFPT permittivity and Born charges with their ground state (20 atoms, 36 k-points, further k-points of its own for the field's response): 21 s on 16 vCPUs (AMD EPYC).", "Our DFT code, RPA@r²SCAN dielectric matrix at one q-point with its ground state (20 atoms, 2 k-points, 964 empty bands, 150 eV screening cutoff): 19 s on 16 vCPUs (AMD EPYC).", "Our DFT code, DD-RSH-CAM single point (20 atoms, 24 k-points): 52 s on 16 vCPUs (AMD EPYC).", "Our DFT code, DD-RSH-CAM's screened stand-in single point with band energies (20 atoms, 24 k-points, bands at 4 k-points): 85 s on 16 vCPUs (AMD EPYC).", "Our DFT code, r²SCAN single point (20 atoms, 36 k-points): 10 s on 4 vCPUs (AMD EPYC).", "Our DFT code, HSE06 single point with band energies (20 atoms, 24 k-points, bands at 4 k-points): 66 s on 16 vCPUs (AMD EPYC).", "Our DFT code, r²SCAN single point with band energies (20 atoms, 90 k-points, bands at 4 k-points): 12 s on 4 vCPUs (AMD EPYC).", "Our DFT code, r²SCAN DFPT Γ-point phonons, permittivity and Born charges with their ground state (20 atoms, 36 k-points, further k-points of its own for the field's response): 56 s on 16 vCPUs (AMD EPYC).", "pydefect, finite-size charge corrections, 125 runs: 1 to 5 s each on 4 vCPUs, summing to 5.2 min.", "Its runs, timed or not, include those on the perfect crystal, and the semilocal search for the defect's structures."]}}